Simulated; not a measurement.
{"formula": "Ag5AlF8", "space_group": "I-4", "property": "relaxed structure and formation energy", "method": {"name": "r²SCAN", "program": "dft", "known_error": "On oxides and halides in our tests, it missed measured formation enthalpies by 0.07 eV per atom and volumes by 1% on average. Its competing phases and elements may have used any of our builds. Put on one zero, their energies agreed within 0.13 meV per atom in nine of ten, but about one magnetic run in fifty ended in another state."}, "notes": ["The hull is built from a list of measured and predicted phases of these elements, in the same method. Most of those were relaxed by a learned potential and then loosely by DFT, which in a few left the potential's cell as it was.", "In our tests the cohesive energies of 22 transition metals missed by 0.4 eV per atom on average, and a compound carries its elements' errors in proportion.", "A label such as Ag1 counts that element's sites, in the structure's order.", "The formation energy is relative to fcc Ag, fcc Al and F₂ molecules.", "Our list of phases has no other structure of this formula, so none was compared.", "r²SCAN puts Cu's and Ag's filled d levels too high, so such a compound's gap is typically 1 to 2 eV too narrow, and can close."], "caution": "Some of these results are doubtful; see the notes after them.", "values": {"formation_energy_eV_per_atom": -1.805, "energy_above_hull_meV_per_atom": 146, "cohesive_energy_eV_per_atom": 3.59, "band_gap_eV": 0.86, "gap_is_direct": false, "least_direct_gap_eV": 0.95, "density_g_per_cm3": 5.33, "volume_Å3_per_atom": 15.98, "magnetic_order": "none", "dimensions_of_bonding": 3, "is_polar": false, "nearest_neighbours_Å": {"Al–F": 1.71, "Ag–F": 2.25}, "neighbours": {"Ag1": "4 F at 2.28 Å and 4 Ag at 3.02 Å [AgF₄ square]", "Ag2": "6 F at 2.25 to 2.77 Å and 3 Ag (1 at 3.02 and 2 at 3.10 Å)", "Al": "4 F at 1.71 Å [AlF₄ tetrahedron]", "F1": "1 Al at 1.71 Å and 3 Ag (1 at 2.65, 1 at 2.66 and 1 at 2.77 Å)", "F2": "4 Ag at 2.25 to 2.40 Å"}, "shortest_distances_of_other_pairs_Å": {"Ag–Al": 3.77}, "lowest_mixture_of_other_formulas": [{"formula": "Ag2AlF5", "space_group": "Immm", "share_of_atoms": 0.571, "formation_energy_eV_per_atom": -2.545, "structure_is_from": "Alexandria"}, {"formula": "AgF", "space_group": "P6_3/mmc", "share_of_atoms": 0.429, "formation_energy_eV_per_atom": -1.159, "structure_is_from": "our own calculations"}], "energy_above_that_mixture_meV_per_atom": 146}, "structure": {"cell": {"a": 9.097, "c": 5.408}, "sites": [["Ag", "2a", 0, 0, 0], ["Ag", "8g", 0.1664, 0.2461, 0.7502], ["Al", "2c", 0, 0.5, 0.25], ["F", "8g", 0.0309, 0.6491, 0.4342], ["F", "8g", 0.0638, 0.7582, 0.9661]], "relaxed_in": "r²SCAN", "before_relaxation": {"source": "a calculated one from the Alexandria database", "space_group": "I-4", "cell": {"a": 8.696, "c": 7.093}, "sites": [["Ag", "2a", 0, 0, 0], ["Ag", "8g", 0.2042, 0.2708, 0.8549], ["Al", "2c", 0, 0.5, 0.25], ["F", "8g", 0.0367, 0.6631, 0.3769], ["F", "8g", 0.0887, 0.7558, 0.9057]]}}, "notes_on_the_results": {"notes": ["DFT reaches this structure both by itself and after a learned potential has taken the relaxation's first steps. No distortion of lower symmetry was looked for, except any that an order of spins or orbitals brings, so the crystal may be unstable against one.", "The crystal's relaxation moved far from the starting structure.", "Through its 4 F, Ag1 shares edges with 4 Ag, and corners with 4 Ag (Ag–F–Ag 127°). Through its 6 F, Ag2 shares edges with 5 Ag, and corners with 5 Ag (Ag–F–Ag 120 to 159°) and 3 Al. Through its 4 F, Al shares corners with 12 Ag.", "The AgF in the mixture lies 20 meV per atom below a measured form, which is in space group Fm-3m (COD 9008598).", "No lower state came from starting with parallel or opposed spins.", "The band gap is indirect, from a point near k = (0, 0, 0.65) to Γ. The least direct gap lies at Γ. Here k is in the reciprocal axes of the conventional cell."]}, "run_times": {"relaxation_and_ground_state": ["The learned potential PET-MAD, first guess at the structure, which DFT may not use (14 atoms): 22 s on 4 vCPUs (AMD EPYC).", "r²SCAN single point, 7 runs (14 atoms): from 10 s (48 k-points, light settings) to 25 s (48 k-points, spin-polarised, light settings) on 4 vCPUs (AMD EPYC), summing to 2.0 min.", "r²SCAN relaxation, 2 runs (14 atoms): 9 s (160 k-points, 2 steps) and 16 s (96 k-points, 8 steps) on 16 vCPUs (AMD EPYC).", "r²SCAN relaxation, 2 runs (14 atoms): 13 s (45 k-points, 5 steps) and 26 s (3×3×3 k-mesh, 12 steps) on 4 vCPUs (AMD EPYC).", "r²SCAN single point with band energies (14 atoms, 96 k-points, bands at 91 k-points): 12 s on 16 vCPUs (AMD EPYC).", "r²SCAN single point with band energies (14 atoms, 96 k-points, bands at 8 k-points): 14 s on 4 vCPUs (AMD EPYC).", "Together these used 23 vCPU-minutes."]}}